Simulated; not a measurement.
{"formula": "K3Nb2AsSe11", "space_group": "Cc", "property": "a calculation that gave no result", "of": "a U for most anions' p and metals' d shells, and the gap", "method": {"name": "ACBN0, starting from the crystal as relaxed in r²SCAN+rVV10", "program": "Octopus 16.4", "in_general": "ACBN0 gives most anions' p shells and most metals' filled or filling d shells a U, from their Hartree–Fock energy, self-consistently in PBEsol without spin–orbit coupling. Its orbitals aren't orthogonalised, which can change gaps by 1 eV. A magnet starts from its ground state's order, and its orbitals' states aren't searched. On 67 crystals, four magnetic, our tests missed measured gaps by 0.5 eV on average, and by up to 2.4. Our own scripts read the gaps from them."}, "notes": ["Its times may leave out other runs that it had begun."], "structure": {"cell": {"a": 14.928, "b": 12.868, "c": 9.944, "beta": 100.68}, "sites": [["K", "4a", 0, 0.0687, 0], ["K", "4a", 0.1174, 0.4192, 0.7527], ["K", "4a", 0.2453, 0.0758, 0.6643], ["Nb", "4a", 0.1996, 0.2265, 0.2715], ["Nb", "4a", 0.3851, 0.2927, 0.0865], ["As", "4a", 0.4619, 0.1501, 0.8164], ["Se", "4a", 0.0391, 0.1704, 0.6717], ["Se", "4a", 0.0881, 0.3115, 0.0707], ["Se", "4a", 0.1184, 0.3494, 0.4265], ["Se", "4a", 0.127, 0.0751, 0.3305], ["Se", "4a", 0.2031, 0.2017, 0.0107], ["Se", "4a", 0.2995, 0.4658, 0.0251], ["Se", "4a", 0.3088, 0.4064, 0.2503], ["Se", "4a", 0.3334, 0.2465, 0.4824], ["Se", "4a", 0.3695, 0.1548, 0.293], ["Se", "4a", 0.393, 0.3168, 0.8251], ["Se", "4a", 0.3957, 0.0916, 0.0096]], "relaxed_in": "r²SCAN+rVV10", "starting_structure": "a measured one from the Crystallography Open Database"}, "notes_on_the_results": {"notes": ["The calculation was stopped at our limit on time or memory, which doesn't show that ACBN0 fails here."]}, "run_times": {"this_calculation": ["Octopus, PBEsol ACBN0 self-consistent DFT+U ground state, unfinished (34 atoms, 2×2×2 k-mesh, 58×58×60 real-space grid): 19 min on 60 vCPUs (Intel Xeon)."]}}